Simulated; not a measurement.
{"formula": "NaAcFeH6", "space_group": "P3m1", "property": "band gap", "method": {"name": "HSE06, without phonons or spin–orbit coupling, but for the values that name the coupling", "program": "dft", "known_error": "In our tests on eight compounds of Cr, Fe, Co or Ni without moments, HSE06's gap was always wider than the measured one, by 0.5 to 2.3 eV, about as much as it lay above plain r²SCAN's."}, "notes": ["If this gap lies between the filled and the empty d levels of Fe, HSE06 may overstate it, since in pyrite it sets such levels over 1 eV farther apart than GW does (Zhang and Jiang, 2021, Front. Chem. 9, 747972).", "The change that spin–orbit coupling makes to the gap is from HSE06 made self-consistent with it."], "values": {"band_gap_eV": 2.94, "gap_type": "direct", "valence_top_at": "H", "conduction_bottom_at": "H", "least_direct_gap_eV": 2.94, "band_gap_with_spin_orbit_eV": 2.92, "least_direct_gap_with_spin_orbit_eV": 2.92}, "structure": {"cell": {"a": 4.931, "c": 4.458}, "sites": [["Na", "1a", 0, 0, 0], ["Ac", "1b", "1/3", "2/3", 0.4848], ["Fe", "1c", "2/3", "1/3", 0.1849], ["H", "3d", 0.5078, 0.4922, 0.9821], ["H", "3d", 0.8188, 0.1812, 0.3943]], "relaxed_in": "r²SCAN", "starting_structure": "a calculated one from the Alexandria database"}, "ground_state": {"method": "r²SCAN", "program": "dft", "energy_above_hull_meV_per_atom": 0, "band_gap_eV": 1.26, "band_gap_with_spin_orbit_eV": 1.23, "magnetic_order": "none"}, "run_times": {"this_property": ["HSE06 single point with band energies (9 atoms, 243 k-points, bands at 4 k-points): 35 s on 16 vCPUs (Intel Xeon).", "HSE06 single point (9 atoms, 48 k-points): 7 s on 16 vCPUs (Intel Xeon).", "HSE06+SOC single point (9 atoms, 48 k-points): 2.8 min on 16 vCPUs (Intel Xeon).", "Together these used 55 vCPU-minutes."]}}